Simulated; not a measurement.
{"formula": "La2Cu3Ga2", "space_group": "C2/m", "property": "plasma frequency and Fermi velocity", "method": {"name": "r²SCAN", "program": "The DFT code and BoltzTraP2 26.3.1", "known_error": "In our tests on 28 metals, its plasma frequencies missed the measured ones by 13% in the median and were mostly too high, most of all in the magnets Fe and FeSn, at 1.7 and 2.6 times the measured."}, "notes": ["BoltzTraP2 interpolated the bands from 1102 irreducible k-points. The sums over the Fermi surface are at 300 K, without spin–orbit coupling. The plasma frequency is Drude's, unscreened. All electrons are taken to have one mean free path λ, which isn't calculated. Correlations that make electrons heavier are left out."], "caution": "The crystal's structure or ground state is in some doubt; see the notes after the results.", "values": {"plasma_frequency_eV": 3.27, "rms_fermi_velocity_1e5_m_per_s": 3.35, "resistivity_times_mean_free_path_1e-16_ohm_m2": 17.3, "lowest_plasma_frequency_eV": 2.42, "highest_plasma_frequency_eV": 3.95, "resistivity_times_mean_free_path_along_best_axis_1e-16_ohm_m2": 13.3, "resistivity_times_mean_free_path_along_worst_axis_1e-16_ohm_m2": 24.8}, "structure": {"cell": {"a": 11.026, "b": 4.21, "c": 6.694, "beta": 108.97}, "sites": [["La", "4i", 0.3332, 0, 0.2771], ["Cu", "2a", 0, 0, 0], ["Cu", "4i", 0.0577, 0, 0.3737], ["Ga", "4i", 0.3937, 0, 0.8212]], "relaxed_in": "r²SCAN", "starting_structure": "a calculated one from the Alexandria database"}, "ground_state": {"method": "r²SCAN", "program": "dft", "energy_above_hull_meV_per_atom": 69, "magnetic_order": "none"}, "notes_on_the_results": {"notes": ["The plasma frequency is 3.95 eV along b, 3.26 at 4° from the normal to the ab plane and 2.42 at 4° from a, with a root mean square of 3.27. On their own k-mesh, these sums have 0.77 states per eV and atom at the Fermi level.", "The resistivity times λ is 13.3 × 10⁻¹⁶ Ω m² along b, 17.3 at 6° from the normal to the ab plane and 24.8 at 6° from a, with a harmonic mean of 17.3.", "The remaining notes are on the crystal's structure and ground state.", "The crystal's relaxation moved far from the starting structure."]}, "run_times": {"this_property": ["r²SCAN single point with band energies, 5 runs (7 atoms, 288 k-points): from 10 s (bands at 144 k-points) to 20 s (bands at 1,102 k-points) on 16 vCPUs (AMD EPYC), summing to 72 s.", "BoltzTraP2, band interpolation and Boltzmann transport, 3 runs (7 atoms, 5 bands): from 3 s (144 irreducible k-points) to 7 s (1,102 irreducible k-points) on 4 vCPUs (AMD EPYC), summing to 13 s.", "Together these used 20 vCPU-minutes."]}}